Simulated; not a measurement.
{"formula": "Ca8RhAg2", "space_group": "C2/m", "property": "electric field gradients and quadrupole couplings", "method": {"name": "r²SCAN", "program": "dft", "known_error": "In our tests on 74 crystals, 83 quadrupole couplings of various elements lay typically 10% from the measured ones, and within 25% four times in five, though small ones can be far off."}, "notes": ["The gradients are for atoms at rest. Vzz is the tensor's principal value of largest size. A coupling is the size of eQVzz/h, for the isotope's tabulated quadrupole moment Q (Stone, IAEA, INDC(NDS)-0833, 2021). A site's number counts its element's sites in the structure's order."], "caution": "Some of these results are doubtful; see the notes after them.", "values": {"sites": {"Ca1": {"Vzz_1e21_V_per_m2": 1.47, "asymmetry": 0.22, "Vzz_axis": "at 88° to its shortest bond (to Ag)", "isotope": "43Ca", "quadrupole_coupling_size_MHz": 1.45, "highest_NQR_line_MHz": 0.309}, "Ca2": {"Vzz_1e21_V_per_m2": -0.94, "asymmetry": 0.46, "Vzz_axis": "at 36° to its shortest bond (to Rh)", "isotope": "43Ca", "quadrupole_coupling_size_MHz": 0.923, "highest_NQR_line_MHz": 0.193}, "Ca3": {"Vzz_1e21_V_per_m2": 0.96, "asymmetry": 0.26, "Vzz_axis": "at 88° to its shortest bond (to Ag)", "isotope": "43Ca", "quadrupole_coupling_size_MHz": 0.946, "highest_NQR_line_MHz": 0.201}, "Ca4": {"Vzz_1e21_V_per_m2": -1.68, "asymmetry": 0.89, "Vzz_axis": "along b", "isotope": "43Ca", "quadrupole_coupling_size_MHz": 1.66, "highest_NQR_line_MHz": 0.325}, "Rh": {"Vzz_1e21_V_per_m2": -4.04, "asymmetry": 0.31}, "Ag": {"Vzz_1e21_V_per_m2": 2.63, "asymmetry": 0.92}}}, "structure": {"cell": {"a": 22.474, "b": 4.251, "c": 7.765, "beta": 92.26}, "sites": [["Ca", "4i", 0.1029, 0, 0.521], ["Ca", "4i", 0.1223, 0, 0.0198], ["Ca", "4i", 0.2661, 0, 0.2924], ["Ca", "4i", 0.4947, 0, 0.7719], ["Rh", "2a", 0, 0, 0], ["Ag", "4i", 0.3352, 0, 0.69]], "relaxed_in": "r²SCAN", "starting_structure": "a calculated one from the Alexandria database"}, "ground_state": {"method": "r²SCAN", "program": "dft", "energy_above_hull_meV_per_atom": 57, "magnetic_order": "none"}, "notes_on_the_results": {"notes": ["At Rh and Ag, a coarser mesh of k-points may change the gradient by up to a quarter, or by 0.04 × 10²¹ V/m² where it is small.", "Where the asymmetry is near 1, Vzz's sign and axis say little."]}, "run_times": {"this_property": ["r²SCAN single point with electric field gradients, 2 runs (11 atoms): 22 s (288 k-points) and 50 s (540 k-points) on 16 vCPUs (Intel Xeon)."]}}